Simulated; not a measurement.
{"formula": "Y6AgTe3Se2", "space_group": "C2/m", "property": "Bader charges", "method": {"name": "r²SCAN+rVV10, with Bader's analysis of the density", "program": "our DFT code", "known_error": "In our tests on over 100 crystals, our DFT code's and VASP's mean charges of an element differed by 0.01 e in the median, and by about 0.3 e at most, in perchlorates, where our DFT code's match a calculation with all the electrons."}, "notes": ["A Bader charge is not an oxidation state: in a salt it's usually smaller, and in an alloy it also counts how the atoms share the space.", "Our own script averages the atoms' charges, and gives any maximum of the density on a bond between two like atoms of a non-metal or metalloid to those atoms.", "Electrons between the atoms, as in an electride, count as an atom's unless the density has a maximum there.", "The values leave out spin–orbit coupling."], "values": {"mean_charges_e": {"Ag": -2.3, "Y": 1.68, "Te": -1.5, "Se": -1.63}, "mean_basin_volumes_Å3": {"Ag": 36.8, "Y": 16.8, "Te": 39.8, "Se": 32.4}}, "structure": {"cell": {"a": 7.303, "b": 12.639, "c": 7.384, "beta": 109.25}, "sites": [["Ag", "2a", 0, 0, 0], ["Y", "4i", 0.2541, 0, 0.7726], ["Y", "8j", 0.2394, 0.1649, 0.2255], ["Te", "2d", 0, 0.5, 0.5], ["Te", "4h", 0, 0.1698, 0.5], ["Se", "4g", 0, 0.3345, 0]], "relaxed_in": "r²SCAN+rVV10", "starting_structure": "a calculated one from the Alexandria database"}, "ground_state": {"method": "r²SCAN+rVV10", "program": "our DFT code", "energy_above_hull_meV_per_atom": 24, "magnetic_order": "none"}, "run_times": {"this_property": ["Our DFT code, r²SCAN+rVV10 single point with Bader charges (12 atoms, 288 k-points): 22 s on 16 vCPUs (AMD EPYC)."]}}